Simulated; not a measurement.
{"formula": "Sr2AgCuS2F2", "space_group": "P-4m2", "property": "refractive index and optical absorption", "method": {"name": "r²SCAN by independent particles, moved to HSE06's gap, without excitons, local fields, phonons or spin–orbit coupling", "program": "dft", "known_error": "In our tests on 54 crystals with direct gaps over 1.2 eV, it missed the refractive index measured below the gap by 3% on average, while Abbe numbers were about a quarter too high, and absorption near the edge was often only half the measured."}, "notes": ["The onsets share the error of HSE06's gap. In our tests on 80 compounds of Cu or Ag, HSE06 missed the measured gap by 0.35 eV on average, and was usually too narrow.", "The remaining notes are on the crystal's structure and ground state.", "r²SCAN puts Cu's and Ag's filled d levels too high, so such a compound's gap is typically 0.6 to 1.1 eV too narrow, and can close."], "structure": {"cell": {"a": 4.007, "c": 8.908}, "sites": [["Ag", "1a", 0, 0, 0], ["Sr", "2g", 0, 0.5, 0.3386], ["Cu", "1b", 0.5, 0.5, 0], ["S", "2g", 0, 0.5, 0.8206], ["F", "1c", 0.5, 0.5, 0.5], ["F", "1d", 0, 0, 0.5]], "relaxed_in": "r²SCAN", "starting_structure": "a calculated one from the Open Quantum Materials Database"}, "values": {"refractive_index_at_long_wavelengths": 2.19, "electronic_permittivity": 4.78, "refractive_index_at_589_nm": 2.3, "refractive_index_at_589_nm_by_polarisation": {"across c": 2.33, "along c": 2.24}, "birefringence_at_long_wavelengths": 0.054, "birefringence_at_589_nm": 0.09, "abbe_number": null, "onset_of_direct_absorption_at_1_per_μm_eV": 2.52, "onset_above_band_gap_eV": 0.04, "onset_of_direct_absorption_at_10_per_μm_eV": 4.09, "direct_absorption_at_589_nm_per_μm": 0, "efficiency_of_an_ideal_solar_cell_0.5_μm_thick_by_direct_absorption_percent": 11.4}, "ground_state": {"method": "r²SCAN", "program": "dft", "energy_above_hull_meV_per_atom": 34, "magnetic_order": "none"}, "notes_on_the_results": {"notes": ["Every transition is moved up by 0.79 eV, which makes the least direct gap 2.48 eV, as in HSE06. That is also its band gap.", "The transition across r²SCAN's least direct gap, at Γ, is allowed: its Kane energy 2|p|²/m is 1.29 eV, as a mean over polarisations (1.9 across c and 0.00 along c). That is summed over the 2 transitions within about 0.03 eV of the lowest.", "Some polarisation reaches 1 per μm at 2.50 eV, and at 3.31 eV all of them do, a spread of 0.81 eV. By axis, it is first reached at 2.50 eV across c and 3.31 eV along c.", "Up to 9 eV, the mean ε₂, smoothed, has peaks of 5.0 at 5.4 eV, 7.3 at 6.5 eV and 6.4 at 8.2 eV.", "The mean index rises by 0.1402 from 656 to 486 nm, for an Abbe number of 9.2, which doesn't count, since the crystal absorbs at or near those wavelengths.", "Sunlight (AM1.5G) offers 6.4 mA/cm² above the band gap of 2.48 eV, of which a film 500 nm thick on a mirror, with no reflection at its front, absorbs 5.7. With only the radiative loss of a perfect absorber with that gap, a film's efficiency would be 11.4%."]}, "run_times": {"this_property": ["HSE06 single point (8 atoms, 64 k-points): 13 s on 16 vCPUs (AMD EPYC).", "r²SCAN single point with independent-particle optics, 2 runs (8 atoms, 128 k-points): 15 s (1 k-point for the optics, 23 empty bands) and 85 s (39 empty bands) on 4 vCPUs (AMD EPYC).", "Together these used 10 vCPU-minutes."]}}